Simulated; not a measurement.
{"formula": "Co7Ni", "space_group": "Fm-3m", "property": "Bader charges", "method": {"name": "r²SCAN, with Bader's analysis of the density", "program": "our DFT code", "known_error": "In our tests on over 100 crystals, our DFT code's and VASP's mean charges of an element differed by 0.01 e in the median, and by about 0.3 e at most, in perchlorates, where our DFT code's match a calculation with all the electrons."}, "notes": ["Sites are numbered by element in the order of the structure's list, and are given only where an element's atoms differ by 0.05 e or more.", "A Bader charge is not an oxidation state: in a salt it's usually smaller, and in an alloy it also counts how the atoms share the space.", "Our own script averages the atoms' charges, and gives any maximum of the density on a bond between two like atoms of a non-metal or metalloid to those atoms.", "Electrons between the atoms, as in an electride, count as an atom's unless the density has a maximum there.", "The remaining notes are on the crystal's structure and ground state.", "r²SCAN puts the magnetic metals Cr, Fe and Co too low in energy beside many of their compounds, so one that has been made can seem unstable, most of all where that element is among its competing phases.", "r²SCAN can give a metal moments that are too large, or that the real one lacks, and can choose the wrong order."], "structure": {"cell": {"a": 7.009}, "sites": [["Co", "4a", 0, 0, 0], ["Co", "24d", 0, 0.25, 0.25], ["Ni", "4b", 0.5, 0.5, 0.5]], "relaxed_in": "r²SCAN", "starting_structure": "a calculated one from the Alexandria database"}, "values": {"mean_charges_e": {"Co": 0.03, "Ni": -0.22}, "charges_of_unlike_sites_e": {"Co1": -0.03, "Co2": 0.04}, "mean_basin_volumes_Å3": {"Co": 10.7, "Ni": 11.0}}, "ground_state": {"method": "r²SCAN", "program": "our DFT code", "energy_above_hull_meV_per_atom": 17, "magnetic_order": "ferromagnetic"}, "run_times": {"this_property": ["Our DFT code, r²SCAN single point with Bader charges (8 atoms, 1,024 k-points, spin-polarised): 45 s on 4 vCPUs (AMD EPYC)."]}}